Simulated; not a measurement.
{"what": "Modifying a surface, as before an etch: added Cl, on bare Al(111)", "coverage": "1 Cl atom in the cell, which is 1.2 per nm², or 1/12 for each (1×1) cell of the unreconstructed face", "series": "The coverage changes, through 1, 3, 4, 6, 9 and 12 in the cell.", "method": "Plane-wave PAW DFT in our DFT code, with a smooth cutoff centred on 570 eV, a shifted 4×4 mesh, a dipole correction, and Gaussian smearing of 0.2 eV, extrapolated to zero. Slabs and gases were relaxed in r²SCAN+rVV10. RPBE and rev-vdW-DF2 are single points on the r²SCAN+rVV10 structures and lattice, and of those only rev-vdW-DF2 has dispersion. The cell keeps the untreated lattice, so a modified layer can be strained. Energies have no zero-point, thermal or spin–orbit terms, and none is a barrier. Each slab's energy had a search for lower electronic states, spin-polarised ones included. Each gas is the lowest of a few shapes, in each functional's own lowest spin, which needn't be the measured ground state.", "starting_surface": "Al₆₀, over 82.7 Å². The slab was cut from the bulk crystal, with 5 atomic layers. The lowest 2 are held at the bulk's places.", "search": "Basin hopping with short anneals, on the learned potentials PET-MAD-XS and PET-MAD-S (1.6), which have no spin, tried 6,064 structures, with the added atoms on the surface, in its bonds and beneath it. The lowest structures with other added elements were also tried here, first on a learned potential. The surface's own atoms could move, but none was added or lost. A structure didn't count if a molecule had come off, if two like added atoms had bonded, if one lay among the held atoms, or if it stood over 6 Å above the starting top. DFT calculated 4 of them and relaxed 2, with PET-MAD-S choosing the optimiser's steps. DFT ranked them without spin, apart from the few that had a search for lower states. The lowest in this cell needn't be the real surface's form, nor one that it can reach.", "known_errors": "This kind's check against measurements passed for structures, and missed for energies and levels. In r²SCAN+rVV10, 25 bond lengths of adatoms on metals, Si and Ge were off by a mean 1.3% (0.03 Å), and the commonest site was right in all 30 layers, though for I on Ni(100) the lowest structure was a rebuilt one, and not the measured overlayer. It overbound H, O, Cl and I on metals by a mean 12% of the bond to the free atom (0.41 eV in 14 cases, against a mark of 8%), and by 28% in the four with a halogen. On those 14, rev-vdW-DF2 erred by 12% and RPBE by 5%. They take the lowest calculated coverage, which can be below the measured one. In r²SCAN+rVV10, eight changes of a work function, ionisation energy or electron affinity were off by a mean 38% (0.51 eV, against a mark of 25%), and 11 of 12 measured signs were right. The largest error was 87% (2.6 eV), for O on diamond, where the search found a rebuilt layer that the real surface needn't have. Against nine measured enthalpies of reactions among main-group gases, the bare electronic energies were off by a mean 2% (0.16 eV) in r²SCAN+rVV10, 8% in RPBE, 5% in rev-vdW-DF2 and 2% in HSE06. Against four of tungsten's fluorides, which also lack spin–orbit coupling, r²SCAN+rVV10 overbound by a mean 7% (0.9 eV). Removal energies haven't been checked against measurements, and aren't etch rates. They can jump by several eV between coverages, with how well the hole heals. Of about 1,600 whose remaining atoms another calculation also reached, a fifth were over 10% lower with the rest in its lowest known form. RPBE's removal energies can be far below the others'. In one test each on Si, TiN and HfO₂, relaxing the slabs in RPBE at its own volume raised them by 1, 5 and 19% (up to 0.65 eV), which closed under a fifth of that difference. A second search, twice as hard and from another seed, ended over 0.05 eV a cell above or below the first in 3 of 78 plain overlayers, and in 33 of 76 rebuilt layers. Those 33 differed by a median 3% of the mean reaction energy (0.04 eV), and four by over 10%. On the same structures and one k-point, VASP differed from our DFT code by a mean 0.7% in both 173 reaction energies (0.01 eV) and 100 removal energies (0.03 eV).", "lowest_structure_in_r²SCAN+rVV10": "The added atoms lie on the surface, and break none of its back bonds.", "reaction_energies_eV (negative is downhill)": [{"reaction": "1/2 Cl₂(g) → Cl(surface)", "mean_from_the_starting_surface": {"r²SCAN+rVV10": -2.23, "RPBE": -1.87, "rev-vdW-DF2": -2.14}, "methods_on_its_sign": "they agree"}, {"reaction": "Cl(g) → Cl(surface)", "mean_from_the_starting_surface": {"r²SCAN+rVV10": -3.54, "RPBE": -3.17, "rev-vdW-DF2": -3.55}, "methods_on_its_sign": "they agree"}, {"reaction": "HCl(g) → Cl(surface) + 1/2 H₂(g)", "mean_from_the_starting_surface": {"r²SCAN+rVV10": -1.27, "RPBE": -0.97, "rev-vdW-DF2": -1.28}, "methods_on_its_sign": "they agree"}], "taking_off_an_atom": {"about": "The energy to take one atom of the surface into the gas, alone or with ligands from within 5 Å. PET-MAD-S ranked up to 12 unlike atoms that have enough within that reach, mostly with only their own and the nearest others, and DFT relaxed what the easiest of those left behind. That had no further search, so each value is an upper bound on its reaction's energy in this cell. A lone atom was taken from a modified site. Bonds and moves are net changes, since a like atom can drop into the hole. Only these products were tried.", "from_this_surface": [{"leaves_as": "AlCl(g)", "its_unpaired_electrons_in_r²SCAN+rVV10": 0, "energy_eV": {"r²SCAN+rVV10": 2.7, "RPBE": 1.88, "rev-vdW-DF2": 2.16}, "methods_on_the_sign": "they agree", "bonds_cut": {"Al–Al": 9, "Al–Cl": 1}, "its_ligands": "It had none of its 1 ligand, and took 1 from other atoms.", "atoms_tried": 2, "largest_move_of_the_rest_Å": 0.38}], "from_the_starting_surface": [{"leaves_as": "Al(g)", "its_unpaired_electrons_in_r²SCAN+rVV10": 1, "energy_eV": {"r²SCAN+rVV10": 4.39, "RPBE": 3.73, "rev-vdW-DF2": 3.83}, "methods_on_the_sign": "they agree", "bonds_cut": {"Al–Al": 9}, "atoms_tried": 1, "largest_move_of_the_rest_Å": 0.04}]}, "the_modified_layer": {"about": "All in r²SCAN+rVV10, as means over each group. For the surface's own atoms, two numbers are the values before and after the modification. Bonds are judged by distance. A back bond joins two of the starting surface's atoms, other than H and terminal groups, and counts as broken once it's 25% longer or another atom has gone into it. ICOHP (more negative for a stronger covalent bond, and not a bond energy) and the bond order ICOBI come from our DFT code's own, still provisional projection, and compare only between bonds of the same elements. Bader's charges are left out where their basins are in doubt. Löwdin's depend on the projection, and show only trends.", "added_atoms": [{"atoms": "1 Cl, bonded to 1 Al", "height_over_those_Å": 2.18, "Bader_charge_e": -0.84, "Löwdin_charge_e": -0.32, "Cl–Al": {"length_Å": 2.183, "ICOHP_eV": -6.09, "ICOBI": 0.73}}], "lowest_and_highest_added_atom_over_the_starting_top_Å": [2.53, 2.53], "mean_distance_to_the_nearest_like_added_atom_Å": {"Cl": 9.77}, "the_surface's_atoms": [{"atoms": "1 Al, bonded to 1 Cl of the added atoms", "rise_Å": 0.35, "Bader_charge_e": [0.01, 0.86], "change_of_Löwdin_charge_e": 0.2, "back_bonds_an_atom": {"before": 9.0, "kept": 9.0}, "kept_back_bonds": {"to": "Al", "length_Å": [2.833, 2.948], "ICOHP_eV": [-1.97, -1.63], "ICOBI": [0.305, 0.239]}}], "broken_back_bonds_in_the_cell": 0}, "levels_eV": {"work_function_before_and_after": {"r²SCAN+rVV10": [4.19, 4.82], "RPBE": [4.02, 4.65], "rev-vdW-DF2": [4.24, 4.87]}, "its_change": {"r²SCAN+rVV10": 0.63, "RPBE": 0.63, "rev-vdW-DF2": 0.62}}, "other_structures": {"others_that_r²SCAN+rVV10_relaxed_to_within_0.01_to_0.2_eV_a_cell": 1, "some_with_other_sites_or_bonds (which needn't be the next lowest)": [{"r²SCAN+rVV10_energy_above_this_one_eV_a_cell": 0.13, "added_atoms": "1 Cl bonded to 2 Al. Broken bonds of the surface's own: 0."}]}, "structure": {"about": "Relaxed in r²SCAN+rVV10, in Cartesian Å, and without its 36 deepest atoms.", "cell": [[9.77, 0.0, 0.0], [-4.885, 8.461, 0.0], [0.0, 0.0, 29.0]], "added": ["Cl -0.82 1.43 13.82"], "others": ["Al 8.95 1.41 11.64", "Al -3.25 5.64 11.29", "Al -0.81 7.05 11.29", "Al 4.07 4.23 11.29", "Al 4.07 1.41 11.29", "Al 1.63 5.64 11.28", "Al -3.25 8.45 11.26", "Al 6.50 2.82 11.26", "Al 4.08 7.04 11.26", "Al -0.81 4.24 11.26", "Al 6.50 0.00 11.26", "Al 1.64 2.83 11.26", "Al 0.79 1.41 8.96", "Al 8.15 2.80 8.96", "Al 8.15 0.02 8.96", "Al -1.64 8.46 8.94", "Al 5.70 4.22 8.94", "Al -1.63 5.63 8.94", "Al 3.25 2.82 8.94", "Al 0.82 7.05 8.93", "Al 3.26 5.64 8.93", "Al 5.70 7.04 8.93", "Al 5.69 1.41 8.92", "Al 0.82 4.23 8.92"]}, "run_times": ["r²SCAN+rVV10 relaxation of the starting surface in our DFT code, with other functionals' single points (60 atoms): 284 s on 16 vCPUs (AMD EPYC).", "r²SCAN+rVV10 relaxations of a gas in our DFT code, with other functionals' single points, 6 runs (1 to 2 atoms): 29 to 1,029 s each on 8 vCPUs (AMD EPYC).", "relaxations with the treatment undone, on the learned potential PET-MAD-S (1.6): 31 s on 32 vCPUs (Intel Xeon).", "r²SCAN+rVV10 relaxations of the surfaces that products leave behind, in our DFT code, with other functionals' single points, 2 runs (59 atoms): 225 to 346 s each on 32 vCPUs (AMD EPYC, Intel Xeon).", "basin hopping on the learned potentials PET-MAD-XS and PET-MAD-S (1.6), 2 runs (61 atoms): 438 to 591 s each on 16 vCPUs (AMD EPYC, Intel Xeon).", "r²SCAN+rVV10 relaxations of a coverage's candidates in our DFT code, with other functionals' single points (61 atoms): 617 s on 32 vCPUs (Intel Xeon).", "relaxations with a learned potential, and not DFT (61 atoms): 1 s on one shared H100."]}